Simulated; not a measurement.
{"formula": "C", "crystal": "diamond", "space_group": "Fd-3m", "property": "how much a point defect lowers the lattice thermal conductivity", "of": {"defect": "In on C's site", "site": "8a (0.125, 0.125, 0.125)", "charge": 0, "unpaired_electrons": 1, "masses_amu": {"In": 114.8, "C": 12.0}, "1e20_per_cm3_as_percent_of_the_atoms": 0.056}, "method": {"programs": "VASP 6.6.1, with our own scripts for the relaxations and force constants", "steps": ["The defect's spin and starting structure were taken from a separate search of ours in VASP, among several structures. By that search's energies in r²SCAN, set against HSE06's band edges, this is its stable charge for Fermi levels from 0.97 to 1.84 eV above the valence-band top, in a gap of 5.3 eV.", "The aim was to relax it in r²SCAN in supercells of 64 and 216 sites, and in HSE06 and PBEsol in 64, and to take its force constants from moving the nearby atoms by ±0.02 Å, for its scattering of phonons. The runs have a cutoff of 420 eV and one k-point, away from Γ, but for r²SCAN's relaxation in the small supercell, which has 4 symmetric ones."], "sites_in_the_supercells": {"small": 64, "large": 216}}, "no_result": "Relaxed in r²SCAN, in the small supercell with 4 symmetric k-points, its highest filled level lies only 0.07 eV below the lowest empty one of that spin. Its vibrations would then mix those levels, which force constants don't describe.", "structure": {"host": {"cell_in_Å": {"r²SCAN": {"a": 3.561}, "HSE06": {"a": 3.543}, "PBEsol": {"a": 3.555}}, "sites_in_r²SCAN": [["C", "8a", 0.125, 0.125, 0.125]], "origin_choice": 2, "starting_structure": "a measured one from the Crystallography Open Database"}}, "run_times": ["r²SCAN relaxation in VASP (64 atoms): 368 s on 32 vCPUs (AMD EPYC)."]}